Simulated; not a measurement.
{"formula": "Ca2Rh", "space_group": "Fm-3m", "property": "relaxed structure and formation energy", "method": {"name": "r²SCAN", "program": "dft", "known_error": "On alloys and other crystals with few anions or none in our tests, it missed measured formation enthalpies by 0.05 eV per atom and volumes by 1.5% on average. Its competing phases and elements may have used one too. Put on one zero, their energies agreed within 0.13 meV per atom in nine of ten, but about one magnetic run in fifty ended in another state."}, "notes": ["A learned potential took the relaxation's first steps, and DFT finished it. No distortion of lower symmetry was looked for, except any that an order of spins or orbitals brings, so the crystal may be unstable against one.", "The hull is built from a list of measured and predicted phases of these elements, in the same method. Most of those were relaxed by a learned potential and then loosely by DFT, which in a few left the potential's cell as it was.", "In our tests the cohesive energies of 22 transition metals missed by 0.4 eV per atom on average, and a compound carries its elements' errors in proportion.", "The states at the Fermi level are averaged over about 0.1 eV.", "The formation energy is relative to fcc Ca and fcc Rh.", "A real form can lie above another if it is made at high pressure or temperature. DFT can also misrank two forms, as r²SCAN puts rutile above anatase, and hcp Co above bcc."], "structure": {"cell": {"a": 6.878}, "sites": [["Ca", "8c", 0.25, 0.25, 0.25], ["Rh", "4a", 0, 0, 0]], "relaxed_in": "r²SCAN", "before_relaxation": {"source": "a calculated one from the Materials Project", "space_group": "Fm-3m", "cell": {"a": 6.891}, "sites": [["Ca", "8c", 0.25, 0.25, 0.25], ["Rh", "4a", 0, 0, 0]]}}, "values": {"formation_energy_eV_per_atom": -0.23, "energy_above_hull_meV_per_atom": 118, "cohesive_energy_eV_per_atom": 3.43, "band_gap_eV": 0.0, "states_at_fermi_level_per_eV_per_atom": 0.85, "unenhanced_sommerfeld_coefficient_mJ_per_K2_per_mol_of_atoms": 2.0, "density_g_per_cm3": 3.74, "volume_Å3_per_atom": 27.12, "magnetic_order": "none", "dimensions_of_bonding": 3, "is_polar": false, "nearest_neighbours_Å": {"Ca–Rh": 2.98}, "neighbours": {"Ca": "4 Rh at 2.98 Å and 6 Ca at 3.44 Å", "Rh": "8 Ca at 2.98 Å [cube]"}, "lowest_mixture_of_other_formulas": [{"formula": "Ca5Rh2", "space_group": "C2/c", "share_of_atoms": 0.875, "formation_energy_eV_per_atom": -0.333, "structure_is_from": "Alexandria"}, {"formula": "CaRh2", "space_group": "P6_3/mmc", "share_of_atoms": 0.125, "formation_energy_eV_per_atom": -0.448, "structure_is_by_analogy": true}], "energy_above_that_mixture_meV_per_atom": 118}, "notes_on_the_results": {"notes": ["Another structure of this formula, one from Alexandria in space group I4/mcm, lies 101 meV per atom below the crystal. That structure has a formation energy of −0.331 eV per atom and 25.7 Å³ per atom, and is listed with 6 atoms in its primitive cell. On its own mesh of k-points, that structure's gap is zero in r²SCAN.", "The relaxed crystal is itself among the listed phases, one from the Materials Project, and the Materials Project or the COD lists a sample in its space group.", "No lower state came from starting with parallel or opposed spins."]}, "run_times": {"relaxation_and_ground_state": ["r²SCAN single point, 12 runs: from 4 s (3 atoms, 7×7×7 k-mesh, light settings) to 12 s (6 atoms, 256 k-points, spin-polarised, light settings) on 4 vCPUs (AMD EPYC), summing to 80 s.", "r²SCAN relaxation, 2 runs (3 atoms): 6 s (8×8×8 k-mesh, 4 steps) and 9 s (14×14×14 k-mesh, 2 steps) on 4 vCPUs (AMD EPYC).", "r²SCAN single point with band energies (3 atoms, 8×8×8 k-mesh, bands at 108 k-points): 7 s on 4 vCPUs (AMD EPYC).", "Together these used 6.8 vCPU-minutes."]}}